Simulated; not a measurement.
{"formula": "Li3Ce2PaSe6", "space_group": "C2/m", "property": "electric field gradients and quadrupole couplings", "method": {"name": "r²SCAN", "program": "dft", "known_error": "In our tests on 74 crystals, none a known magnet or with a U, 83 quadrupole couplings lay typically 10% from the measured ones, but small ones can be far off, and in four salts with nearly degenerate d orbitals Fe's Mössbauer splittings were mostly 1.6 to 3 times too large."}, "notes": ["The gradients are for atoms at rest. Vzz is the tensor's principal value of largest size. A coupling is the size of eQVzz/h, for the isotope's tabulated quadrupole moment Q (Stone, IAEA, INDC(NDS)-0833, 2021). A site's number counts its element's sites in the structure's order.", "Spin–orbit coupling is left out, which can move the gradients at and beside Ce and Pa. In our tests it moved some heavy elements' by next to nothing, and Bi's in Bi₂Se₃ by over half.", "The remaining notes are on the crystal's structure and ground state.", "Few compounds of Pa have been made, so a missing competing phase is likelier than usual.", "r²SCAN leaves the 4f electron of trivalent Ce at the Fermi level, which can make an insulator a metal. A partly filled 4f shell has several states in r²SCAN, and a calculation can end in one that is up to 0.1 eV per atom above the lowest.", "A partly filled 5f shell has several states in r²SCAN, and a calculation can end in one that is up to 0.1 eV per atom above the lowest, with another gap and another ranking of the magnetic orders.", "r²SCAN puts the filled 5f levels of protactinium too high and the empty ones too low, which can close a gap.", "r²SCAN can give a metal moments that are too large, or that the real one lacks, and can choose the wrong order."], "caution": "Some of these results are doubtful; see the notes after them.", "structure": {"cell": {"a": 7.293, "b": 12.631, "c": 6.97, "beta": 110.38}, "sites": [["Li", "2a", 0, 0, 0], ["Li", "4g", 0, 0.339, 0], ["Ce", "4h", 0, 0.1683, 0.5], ["Pa", "2d", 0, 0.5, 0.5], ["Se", "4i", 0.2595, 0, 0.7561], ["Se", "8j", 0.2494, 0.3384, 0.761]], "relaxed_in": "r²SCAN", "starting_structure": "a calculated one from the Alexandria database"}, "values": {"sites": {"Li1": {"Vzz_1e21_V_per_m2": 0.04}, "Li2": {"Vzz_1e21_V_per_m2": 0.02}, "Ce": {"Vzz_1e21_V_per_m2": null}, "Pa": {"Vzz_1e21_V_per_m2": null}, "Se1": {"Vzz_1e21_V_per_m2": 0.87, "asymmetry": 0.66}, "Se2": {"Vzz_1e21_V_per_m2": -0.9, "asymmetry": 0.54}}}, "ground_state": {"method": "r²SCAN", "program": "dft", "energy_above_hull_meV_per_atom": 31, "magnetic_order": "antiferromagnetic"}, "notes_on_the_results": {"notes": ["In 10²¹ V/m², Vzz comes out as +2.37 (asymmetry 0.93) at Ce and −7.83 (asymmetry 0.96) at Pa. That isn't given as a value, since the f shell may be partly filled, and this calculation can't be relied on for which of its orbitals are filled.", "At Se1 and Se2, a coarser mesh of k-points may change the gradient by up to a quarter, or by 0.04 × 10²¹ V/m² where it is small.", "At Li1 the asymmetry comes out as 0.18, with Vzz at 80° to its shortest bond (to Se), and 7Li's coupling and highest NQR line as 0.037 and 0.018 MHz. Only Vzz is given as a value, and it shows only that the gradient is near zero, since in a metal so small a one may be mostly the k-mesh's noise.", "At Li2 the asymmetry comes out as 0.84, with Vzz at 61° to its shortest bond (to Se), and 7Li's coupling and highest NQR line as 0.019 and 0.011 MHz. Only Vzz is given as a value, and it shows only that the gradient is near zero, since in a metal so small a one may be mostly the k-mesh's noise.", "The gradients are those of the magnetic state, whose order, uneven filling of the orbitals or slight distortion can give a site a gradient or an asymmetry that the structure's symmetry forbids. Where it makes a site's atoms differ, the largest is given. Vzz runs from −0.90 to +0.78 at Se2. An NQR line leaves out the hyperfine field of that order, which would split it.", "Where the asymmetry is near 1, Vzz's sign and axis say little.", "The remaining notes are on the crystal's structure and ground state.", "The ground state's moments on protactinium are the spins alone, without the orbital moments that spin–orbit coupling brings. The real moments on protactinium, and their order, may be quite different, or they may vanish.", "In its magnetic order, a distortion shifts atoms by up to 0.02 Å, which is averaged out in the structure that is given."]}, "run_times": {"this_property": ["r²SCAN single point with electric field gradients, 2 runs (24 atoms, spin-polarised): 12 min (168 k-points) and 36 min (360 k-points) on 16 vCPUs (Intel Xeon)."]}}